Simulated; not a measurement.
{"formula": "YRuO4", "space_group": "P2_1/c", "property": "effective masses", "method": {"name": "r²SCAN without spin–orbit coupling or phonons, as the bare bands' conductivity masses, averaged over each edge's carriers at 300 K", "program": "The DFT code and BoltzTraP2 26.3.1", "known_error": "We have no test on magnets or on bands as narrow as its holes', whose masses depend strongly on the functional, and whose real carriers often hop as small polarons."}, "notes": ["A carrier's mass is the harmonic mean over directions.", "The distance to the next band is the least at one k-point, among the states within 0.1 eV of the edge.", "The moments are held in their order, which a real crystal may have lost at 300 K. Another order, even of nearly the same energy, can halve or double a heavy mass.", "The remaining notes are on the crystal's structure and ground state.", "r²SCAN can choose the wrong magnetic order, or give one to a crystal that really has none."], "caution": "Some of these results are doubtful; see the notes after them.", "values": {"electron_mass_mₑ": 1.0, "electron_masses_by_direction_mₑ": {"along c": 0.44, "along b": 1.8, "normal to the bc plane": 8.9}, "electron_density_of_states_mass_mₑ": 1.6, "effective_density_of_conduction_states_at_300_K_per_cm3": 5.1e+19, "distance_to_the_next_conduction_band_of_its_spin_eV": 0.0, "hole_mass_mₑ": 5.4, "hole_masses_by_direction_mₑ": {"at 3° from c": 4.1, "along b": 4.4, "at 3° from the normal to the bc plane": 12}, "hole_density_of_states_mass_mₑ": 6.4, "effective_density_of_valence_states_at_300_K_per_cm3": 4.1e+20, "distance_to_the_next_valence_band_of_its_spin_eV": 0.0}, "structure": {"cell": {"a": 7.444, "b": 5.297, "c": 7.377, "beta": 99.27}, "sites": [["Y", "4e", 0.1546, 0.218, 0.3945], ["Ru", "4e", 0.3365, 0.7286, 0.1975], ["O", "4e", 0.1113, 0.5184, 0.1746], ["O", "4e", 0.1833, 0.0046, 0.1221], ["O", "4e", 0.3309, 0.6351, 0.9436], ["O", "4e", 0.4373, 0.0997, 0.8017]], "relaxed_in": "r²SCAN", "starting_structure": "a calculated one from the Alexandria database"}, "ground_state": {"method": "r²SCAN", "program": "dft", "energy_above_hull_meV_per_atom": 0, "magnetic_order": "antiferromagnetic"}, "notes_on_the_results": {"notes": ["The gap of these bands, 0.80 eV, is well under HSE06's, 1.89, so their edges may be other states than the real ones, or have other shapes.", "The magnetic cell is twice as large as the crystal's primitive cell. That folds the bands, so the next band can be the same one, brought from another wavevector.", "The remaining notes are on the crystal's structure and ground state.", "Without a U, the gap in r²SCAN of a compound with moments on an open d shell can be several times too narrow.", "The ground state leaves out spin–orbit coupling, which is strong on Ru, and can change or remove the moments, and with them the order and any gap."]}, "run_times": {"this_property": ["r²SCAN single point with band energies, 8 runs (48 atoms, 64 k-points, spin-polarised): from 28 s (bands at 12 k-points) to 2.6 min (bands at 160 k-points) on 16 vCPUs (AMD EPYC), summing to 14 min.", "BoltzTraP2, band interpolation and Boltzmann transport (48 atoms, 28 bands, 494 irreducible k-points): 20 s on 4 vCPUs (Intel Xeon).", "Together these used 3.8 vCPU-hours."]}}